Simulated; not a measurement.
{"material": "amorphous Zr₂Al₂O₇", "defect": "Mg in place of Al", "method": "These results are calculated by density functional theory, in the hybrid HSE06 unless a key names another functional. The film is modelled by 6 periodic cells, with no surface, which were chosen from 8 for a low energy and a wide gap. First the learned potential PET-MAD-S 1.6 quenched them from the melt at about 60 K/ps, with springs to keep hot anions from pairing. r²SCAN then aged each by keeping whichever of over 100 local disturbances lowered it, and r²SCAN+rVV10 relaxed it to zero stress. Plain r²SCAN then relaxed its atoms once more. Each site is a random Al atom of a cell. The film only relaxes about the defect, and isn't melted or annealed with it, so an impurity that was there during growth may be bonded otherwise. Our plane-wave PAW DFT code relaxed each charge at fixed volume and spin, first in r²SCAN (500 eV) from distorted starts and from the neighbouring charges' structures, and then in HSE06 (450 eV) from the best of those, at Γ. Spin–orbit coupling and zero-point motion are left out. Charged cells have Kumagai and Oba's correction, and vertical levels that of Gake et al., both in our own code, with the film's dielectric constants from perturbation theory in r²SCAN, at Γ in one to three of its cells.", "known_error": "In our tests, mostly on vacancies, H and main-group guests in oxides and nitrides, a site's thermodynamic level in HSE06 moved by 0.05 eV in VASP at the same structures (root mean square), by 0.2 in a cell four times as large, and by 0.2 with 60% more starts, which moved a mean of six sites by 0.1. Most hardly moved, and a few by 1 eV or more. Those starts moved HSE06's vertical levels by 0.4 eV, and formation energies in both HSE06 and r²SCAN by 0.2, apart from two sites in Si₃N₄. Where we compared them, HSE06's gaps of such cells lay from about 1.5 eV under measured ones (SiO₂ and AlN) to about 1 over (Nb₂O₅), so whether a level near an edge is in a real film's gap isn't settled.", "check_against_measurements": "In HSE06, eleven vertical levels in amorphous oxides were 0.9 eV from measured absorption, photoemission and detrapping energies (root mean square), which misses our bar of 0.6, though an absorption also has the attraction that these leave out. The error in a change was 1.2 eV, against 2.1 for predicting none. HSE06's thermodynamic levels in two silicate glasses failed against redox potentials in melts: under 80% of pairs were in order, and changes were worse than predicting none. A melt compensates each charge and these cells don't, and the errors follow the defect's charge, by about 1 eV for each unit.", "definitions": "A level is the Fermi level at which two relaxed charges are equal in energy, whatever barrier lies between them. A vertical level keeps the atoms of its first charge, and has no attraction between electron and hole. Each method's edges are its own highest filled and lowest empty levels of the same cell with nothing added. They can be tail states, and they and the film's own traps can lie on the miscoordinated atoms that a fast quench leaves. U is the level at which a charge gains an electron less that at which it loses one. It is given only at sites where every carrier is on or beside the defect, and the spin on the Mg changes in both steps with no bond between anions made or broken, so its mean needn't be the difference of the mean levels. A carrier counts as spread if under about half of it lies in a sphere of 15 atoms' volume. So small a cell can't hold a shallow, hydrogen-like state. A state with no unpaired electron is spin-restricted. Each method has its own state of each charge, which is the lowest that it found, except that one with a spread carrier has to be 0.7 eV lower to count, and one with a carrier trapped elsewhere 0.5 eV. Charges that weren't tried can be lower, as the film itself can trap further carriers. A bond is any contact within 0.45 Å of the covalent radii's sum that no third atom bridges at over 80°. Formation energies have the Fermi level at the method's own valence edge, and exchange atoms with hcp Mg and fcc Al. They leave out what the glass itself gained, where undoing the defect shows a gain. If the Mg held all the change, its formal valence would be the charge plus 3. An atom's spin or share is that in its Voronoi cell.", "charges_tried": ["0", "−1"], "site": "4 of 6", "place_angstrom": [6.0, 3.12, 3.83], "bonds_of_the_Al_that_was_there_in_r2scan": "O at 1.74, O at 1.80, O at 1.80, O at 1.85 Å", "the_host_cells_atoms_by_number_of_bonds_in_r2scan": {"Al": {"4": 10, "5": 8, "6": 2}, "O": {"2": 2, "3": 54, "4": 13, "5": 1}, "Zr": {"5": 1, "6": 8, "7": 10, "8": 1}}, "structure_before_relaxing_made_from_the_r2scan_host": {"lattice_angstrom": [[10.825, 0.363, -0.146], [0.36, 10.8, 0.11], [-0.147, 0.114, 10.931]], "positions_angstrom": {"Al1": [8.62, 1.6, 8.9], "Al2": [7.58, 10.21, 0.3], "Al3": [9.9, 3.07, 6.56], "Al4": [7.28, 7.01, 9.49], "Al5": [2.55, 7.29, 1.94], "Al6": [4.23, 2.61, 1.33], "Al7": [7.4, 5.77, 1.21], "Al8": [0.47, 0.32, 7.69], "Al9": [0.63, 0.97, 4.49], "Al10": [3.41, 1.1, 4.15], "Al11": [5.43, 6.5, 3.53], "Al12": [4.3, 4.5, 7.26], "Al13": [2.96, 9.18, 3.81], "Al14": [-0.04, 1.85, 0.77], "Al15": [7.26, 8.46, 2.86], "Al16": [5.66, 9.37, 5.38], "Al17": [8.4, 4.58, 8.65], "Al18": [2.14, 2.72, 6.81], "Al19": [8.94, 8.15, 7.1], "O20": [10.21, 2.54, 4.97], "O21": [6.53, 9.32, 1.5], "O22": [3.67, 8.76, 9.24], "O23": [0.43, 10.71, 1.55], "O24": [4.21, 10.71, 0.08], "O25": [4.81, 0.51, 8.17], "O26": [4.79, 2.16, 4.75], "O27": [2.15, 1.82, 5.27], "O28": [8.53, 4.0, 7.0], "O29": [3.69, 6.69, 3.3], "O30": [4.61, 6.11, 6.29], "O31": [0.76, 6.1, 5.64], "O32": [2.18, 10.78, 3.63], "O33": [6.29, 4.76, 0.22], "O34": [-0.23, 4.74, 3.29], "O35": [3.4, 4.2, 1.33], "O36": [8.05, 9.9, 3.7], "O37": [4.32, 10.17, 4.61], "O38": [8.63, 4.89, 4.64], "O39": [10.26, 11.22, 3.91], "O40": [4.17, 5.38, 8.77], "O41": [3.5, 7.03, 0.4], "O42": [6.34, 9.62, 10.0], "O43": [1.32, 6.0, 1.52], "O44": [7.97, 8.26, 8.53], "O45": [9.11, 2.29, 1.45], "O46": [7.23, 1.41, 7.67], "O47": [8.36, 7.0, 5.92], "O48": [5.66, 8.69, 7.03], "O49": [9.15, 9.68, 1.04], "O50": [2.59, 8.17, 5.22], "O51": [3.8, 2.76, 7.63], "O52": [1.46, 5.86, 9.66], "O53": [1.82, 1.6, 0.18], "O54": [6.36, 6.85, 2.08], "O55": [3.65, 8.99, 2.11], "O56": [10.57, 7.65, 7.48], "O57": [10.7, 8.15, 10.39], "O58": [1.82, 1.35, 8.07], "O59": [0.53, 3.49, 7.22], "O60": [8.59, 10.71, 9.57], "O61": [8.31, 6.47, 10.85], "O62": [1.35, 8.34, 2.83], "O63": [5.57, 7.18, 9.95], "O64": [4.28, 2.88, 10.47], "O65": [8.04, 4.44, 2.07], "O66": [5.87, 3.84, 6.74], "O67": [10.41, 8.63, 4.76], "O68": [6.79, 1.08, 0.3], "O69": [8.05, 3.19, 9.64], "O70": [8.78, 9.86, 6.69], "O71": [3.44, 1.49, 2.39], "O72": [2.33, 7.25, 7.62], "O73": [7.53, 2.31, 4.31], "O74": [1.0, 10.54, 6.13], "O75": [5.95, 4.93, 4.22], "O76": [0.12, 3.72, 0.63], "O77": [2.59, 4.58, 6.71], "O78": [10.08, 1.5, 10.01], "O79": [9.78, 1.59, 7.48], "O80": [2.48, 4.45, 4.0], "O81": [8.9, 7.62, 2.83], "O82": [6.11, 8.03, 4.27], "O83": [0.55, 2.24, 2.78], "O84": [1.88, 9.37, 0.04], "O85": [9.94, 5.39, 8.88], "O86": [7.17, 5.76, 8.25], "O87": [0.75, 9.53, 8.53], "O88": [5.77, 2.88, 2.13], "O89": [6.55, 10.82, 5.9], "Zr90": [4.49, 7.41, 8.03], "Zr91": [0.79, 5.48, 7.75], "Zr92": [1.76, 7.99, 9.61], "Zr93": [8.18, 0.37, 4.97], "Zr94": [7.35, 2.85, 0.66], "Zr95": [2.52, 10.81, 1.46], "Zr96": [4.41, 5.19, -0.19], "Zr97": [9.41, 3.4, 3.21], "Zr98": [10.46, 10.26, 10.58], "Zr99": [5.48, 1.82, 6.74], "Zr100": [9.79, 6.57, 4.32], "Zr101": [1.53, 4.06, 2.33], "Zr102": [7.21, 5.27, 6.0], "Zr103": [2.76, 5.99, 5.14], "Zr104": [10.26, 9.55, 2.82], "Zr105": [10.56, 6.12, 10.76], "Zr106": [4.77, 8.91, 11.19], "Zr107": [3.39, 1.39, 9.45], "Zr108": [0.95, 8.51, 6.37], "Zr109": [7.04, 10.16, 8.16], "Mg110": [6.0, 3.12, 3.83]}}, "gap_in_hse06_ev": 5.17, "gap_in_r2scan_ev": 4.0, "levels": [{"charges": "0/−1", "above_valence_edge_in_hse06_ev": 0.9, "below_conduction_edge_in_hse06_ev": 4.27, "above_valence_edge_in_r2scan_ev": 0.26, "notes_on_hse06": ["Here the spin changes on the atoms beside the Mg, and hardly on the Mg itself."]}], "vertical_levels": [{"from_charge": "0", "to_charge": "−1", "above_valence_edge_in_hse06_ev": 2.74, "below_conduction_edge_in_hse06_ev": 2.44}], "gained_by_the_glass_itself_in_r2scan_ev": 0.07, "states_in_hse06": [{"charge": "0", "unpaired_electrons": 1, "carriers": "on or beside the defect", "lowest_of_the_charges_tried_at_fermi_levels": "below 0.90 eV", "formation_energy_in_r2scan_ev": 2.95, "bonds_of_the_added_Mg": "O at 2.02, O at 2.02, O at 2.04, O at 2.05, O at 2.38 Å", "atoms_with_most_spin": [{"atom": "O88", "spin": 0.82, "from_the_added_atom_angstrom": 2.0, "bonds": "Al at 1.94, Mg at 2.02, Zr at 2.22 Å"}], "other_minima": [{"uncorrected_energy_over_this_in_hse06_ev": -0.15, "unpaired_electrons": 1, "carriers": "some trapped elsewhere in the film"}, {"uncorrected_energy_over_this_in_hse06_ev": 0.42, "unpaired_electrons": 1}], "unpaired_electrons_tried_in_either_method": [1], "starts": {"HSE06": 4, "r²SCAN": 12}, "largest_force_ev_per_angstrom": 0.018, "relaxed_positions_of_atoms_that_moved_over_0.15_angstrom": {"Al6": [3.75, 2.47, 1.03], "Al7": [7.44, 5.83, 1.51], "Al11": [5.3, 6.59, 3.44], "Al19": [8.86, 8.06, 7.19], "O20": [10.33, 2.67, 5.0], "O21": [6.63, 9.13, 1.43], "O25": [4.87, 0.45, 7.94], "O29": [3.56, 6.84, 3.38], "O30": [4.51, 6.13, 6.41], "O33": [6.43, 4.68, 0.1], "O34": [-0.39, 4.76, 3.2], "O36": [8.27, 9.85, 3.64], "O39": [10.26, 11.4, 3.9], "O40": [4.19, 5.42, 8.92], "O42": [6.29, 9.79, 9.98], "O45": [9.18, 2.45, 1.4], "O50": [2.44, 8.16, 5.22], "O53": [1.95, 1.79, 0.48], "O54": [5.77, 6.47, 1.75], "O61": [8.31, 6.43, 11.0], "O62": [1.42, 8.53, 2.7], "O64": [4.2, 2.71, 10.29], "O65": [7.69, 4.24, 2.28], "O67": [10.4, 8.55, 4.52], "O68": [6.88, 1.02, 0.57], "O71": [3.56, 1.36, 2.4], "O73": [7.65, 2.19, 4.39], "O75": [5.93, 5.21, 4.32], "O81": [8.28, 7.07, 2.76], "O82": [6.04, 8.12, 4.12], "O88": [5.49, 2.84, 1.8], "O89": [6.63, 10.74, 5.8], "Zr96": [4.59, 5.33, 0.0], "Zr99": [5.54, 1.86, 6.6], "Zr104": [10.37, 9.81, 2.79], "Zr107": [3.53, 1.21, 9.24], "Zr108": [0.8, 8.46, 6.33], "Mg110": [6.05, 3.26, 3.69]}}, {"charge": "−1", "unpaired_electrons": 0, "lowest_of_the_charges_tried_at_fermi_levels": "above 0.90 eV", "formation_energy_in_r2scan_ev": 3.21, "correction_included_in_hse06_ev": 0.09, "bonds_of_the_added_Mg": "O at 1.89, O at 2.00, O at 2.02, O at 2.06 Å", "unpaired_electrons_tried_in_either_method": [0], "starts": {"HSE06": 2, "r²SCAN": 10}, "largest_force_ev_per_angstrom": 0.012, "relaxed_positions_of_atoms_that_moved_over_0.15_angstrom": {"Al7": [7.52, 5.9, 1.45], "Al11": [5.34, 6.58, 3.43], "Al15": [7.32, 8.6, 2.92], "O20": [10.41, 2.68, 4.96], "O21": [6.61, 9.18, 1.45], "O29": [3.59, 6.82, 3.36], "O30": [4.5, 6.13, 6.4], "O33": [6.56, 4.78, 0.02], "O36": [8.25, 9.89, 3.65], "O39": [10.29, 11.36, 3.97], "O40": [4.19, 5.42, 8.92], "O54": [5.84, 6.5, 1.74], "O62": [1.39, 8.47, 2.75], "O67": [10.4, 8.57, 4.56], "O68": [6.94, 1.05, 0.4], "O73": [7.71, 2.21, 4.41], "O75": [5.99, 5.21, 4.31], "O81": [8.34, 7.14, 2.75], "O82": [6.06, 8.13, 4.12], "O83": [0.6, 2.35, 2.68], "O88": [5.76, 2.95, 1.96], "Zr96": [4.68, 5.31, 0.0], "Zr104": [10.38, 9.8, 2.79]}}]}